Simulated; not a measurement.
{"formula": "Cs2KSn2Br7", "space_group": "I4/mmm", "property": "spin–orbit splittings at the band edges", "method": {"name": "r²SCAN with spin–orbit coupling", "program": "dft", "known_error": "In our tests on 11 semiconductors with no atom heavier than tellurium, r²SCAN's split-off energies were typically 5% under the measured ones (in Carrier and Wei, arXiv:cond-mat/0403409), while its gaps are usually too narrow, and its spin splittings have had only one test against measurement (Sakano et al., arXiv:1205.3005)."}, "notes": ["The bands, and so the gap, were made self-consistent with spin–orbit coupling, with no atom moved.", "The crystal has an inversion, which with time reversal keeps every level twofold, so no band's spins are split.", "Coordinates of k are in the reciprocal axes of the conventional cell.", "The remaining notes are on the crystal's structure and ground state.", "With spin–orbit coupling a gap in r²SCAN+rVV10 is usually too narrow, so it needn't be nearer the real one than the gap without."], "caution": "The crystal's structure or ground state is in some doubt; see the notes after the results.", "values": {"r²SCAN_gap_without_the_coupling_eV": 1.1, "r²SCAN_gap_with_the_coupling_eV": 0.89, "valence_top_at": "zone-boundary point k = (0.5, 0.5, 0)", "conduction_bottom_at": "zone-boundary point k = (0.5, 0.5, 0)", "valence_spin_splitting_meV": 0, "valence_spin_splitting_coefficient_α_eV_Å": 0, "conduction_spin_splitting_meV": 0, "conduction_spin_splitting_coefficient_α_eV_Å": 0}, "structure": {"cell": {"a": 5.748, "c": 29.117}, "sites": [["Cs", "4e", 0, 0, 0.1787], ["K", "2a", 0, 0, 0], ["Sn", "4e", 0, 0, 0.4001], ["Br", "2b", 0, 0, 0.5], ["Br", "4e", 0, 0, 0.3003], ["Br", "8g", 0, 0.5, 0.0932]], "relaxed_in": "r²SCAN+rVV10", "starting_structure": "a calculated one from the Alexandria database"}, "ground_state": {"method": "r²SCAN+rVV10", "program": "dft", "energy_above_hull_meV_per_atom": 53, "magnetic_order": "none"}, "notes_on_the_results": {"notes": ["Without the coupling, neither edge is a threefold level that lies clear of the other bands, so no split-off energy is given.", "The remaining notes are on the crystal's structure and ground state.", "At its size, the gap in r²SCAN+rVV10 is typically 20 to 40% too narrow, by our tests, and can be under half the real one."]}, "run_times": {"this_property": ["r²SCAN single point, 2 runs (12 atoms): 11 s (25 k-points) and 25 s (100 k-points) on 4 vCPUs (Intel Xeon).", "r²SCAN single point with band energies, 3 runs (12 atoms, 25 k-points): from 14 s (bands at 7 k-points) to 30 s (bands at 26 k-points) on 4 vCPUs (Intel Xeon), summing to 59 s.", "r²SCAN+SOC single point with band energies (12 atoms, 25 k-points, with a search for the band edges over many further k-points): 21 s on 16 vCPUs (Intel Xeon).", "Together these used 12 vCPU-minutes."]}}